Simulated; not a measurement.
{"property": "core-level binding energies and their shifts (XPS)", "surface": "bare W(110)", "species": "CO2 (carbon dioxide), adsorbed whole. Its C is bonded to 2 W of the surface; 1 of its O is bonded to 1 W of the surface; 1 of its O is bonded to 2 W of the surface.", "structure_from": "r²SCAN+rVV10 in our DFT code relaxed it, after a search with a learned potential. It's the lowest structure found in which the adsorbate stays whole, but the search also met a lower product of a reaction. In that functional it lies at -1.86 eV from the clean slab and the free adsorbate.", "series": ["Core levels after adsorption of oxidants on bare W(110), changing the oxidant", "Core levels after adsorption of CO2 on the close-packed faces of bare metals, changing the metal", "Core levels after adsorption of CO2 on the metals, nitrides and oxides that meet in selective deposition, changing the surface"], "slab": "The slab was cut from the bulk crystal, with 4 atomic layers. The lowest 2 are held at the bulk's places. Here its cell has 64 W, 2 O and C in all, on 1.13 nm², which makes 0.88 of the added species per nm².", "definition": "A binding energy is the energy that takes one electron out of that atom's core shell, with the other electrons relaxed and the nuclei held, as in the main line of an X-ray photoelectron spectrum (XPS). It counts from the Fermi level. For a shift from a gas, the clean face's work function is added. A shift is this line less the other, so that a positive one is a higher binding energy. Its initial-state part is the change in the depth of the shell's Kohn–Sham level without a hole, and its final-state part is the rest, which is negative where the hole is better screened. Satellites, multiplets and vibrations are left out.", "method": "Plane-wave PAW DFT in VASP 6.6.1, in r²SCAN, RPBE and PBEsol, all on that one structure, with a cutoff of 450 eV, real-space projectors, Gaussian smearing of 0.15 eV, a Γ-centred 3×3 mesh, and the Coulomb kernel cut off across the vacuum. The PAW files are W_sv_GW, O and C. Each energy is the difference of two self-consistent total energies, with and without the hole (ΔSCF). The hole is spherical and has no spin, and the rest of the core is frozen. The runs have no spin. The electron goes to the Fermi level. Our own classical correction, for a charge and its mirror image with the calculated dipole, takes out the repulsion of the hole's periodic images. Charges are Bader's, from critic2, and count the hole's own. They're only a rough guide to a shift, since a hole makes its atom's basin swell, and the border between two atoms of one element moves easily. So a species' gain of Bader electrons overstates what the hole draws from the slab, most of all where its atom is bonded to the surface. A bond here is a distance within about 0.4 Å of the sum of two covalent radii.", "scale": "The calculation gives only differences, so each functional is made to match one measured line of each element, which no shift depends on: O 1s at 539.9 eV in H2O gas (as given by Ozaki et al., 2016); C 1s at 290.84 eV in CH4 gas (as given by Wang and Chong, 2025); W 4f7/2 at 31.4 eV from the Fermi level in tungsten (as given by the X-Ray Data Booklet).", "known_errors": "Our lab check was on faces of metals, clean and with atoms or small molecules. r²SCAN missed 19 measured shifts of the substrate's own top atoms by 0.07 eV on average, or 20% of their mean size (RPBE by 0.06 eV and PBEsol by 0.06 eV), and by 0.1 at most, and had the right sign in 15 of the 15 of 0.2 eV or more. It missed 34 binding energies by 0.20 eV on average, or 0.05% (RPBE by 0.26 eV and PBEsol by 0.27 eV), and by 0.7 at most. In a change of those from one species or surface to another it missed by 0.29 eV, or 23% of the changes' mean size. That met our own marks. It had no case like this one, with such a species on this sort of substrate, so these values' errors may be larger. On the molecules by which we chose the PAW files, r²SCAN's shifts differed on average from those of all-electron PySCF, whose whole core relaxes, by 0.03 eV for O (2%; 8 molecules; 0.05 eV in the final-state part alone), 0.05 eV for C (1%; 10 molecules; 0.03 eV in the final-state part alone) and 0.07 eV for W (1%; 4 molecules; 0.03 eV in the final-state part alone). In tests on Al, Cu or Ru, a line moved by 0.02 eV on average and 0.07 at most with the holes twice as far apart, at the same coverage (6 holes, in PBEsol); by 0.01 eV on average and 0.02 at most with a finer k-mesh (6 holes, in PBEsol); by 0.04 eV on average and 0.14 at most with a cutoff of 600 eV and exact projectors (6 holes, in r²SCAN). At the top of a tall species the holes' distance moved one by 0.11 eV. No thicker slab of a metal was tested. No shift of a surface species from a free molecule was checked against measurements, and such a one also has the error of the face's vacuum level. The lines are for this coverage, and include the field of the species in the other cells. In three PBEsol tests outside metals, a quarter of the coverage moved a line by 0.14 to 0.37 eV, or 14 to 27% of the species' change to the vacuum level. A line also depends on its structure: bonds 0.02 Å shorter moved one molecule's Hf 4f by 0.22 eV.", "substrate": {"about": "Its own lines are of a hole in a supercell of 64 atoms of the bulk crystal, at the slab's calculated lattice. The scales' crystals have lattices of their own, so even a pure metal's line can differ a little from the one that sets its scale.", "binding_energy_eV": {"W 4f7/2": {"r²SCAN": 31.39, "RPBE": 31.39, "PBEsol": 31.39}}, "clean_face's_work_function_eV": {"r²SCAN": 4.92, "RPBE": 4.68, "PBEsol": 4.92}, "work_function_with_the_species_in_r²SCAN_eV": 5.12}, "lines": [{"line": "O 1s", "atom": "O1", "which_is": "O in CO2, bonded to C, and to 2 W of the surface", "atoms_like_it_with_itself": 1, "bond_lengths_ang": {"C": [1.39], "surface W": [2.11, 2.26]}, "height_over_the_clean_face's_outermost_heavy_atom_ang": 1.7, "binding_energy_eV": {"r²SCAN": 531.29, "RPBE": 531.35, "PBEsol": 531.53}, "shifts": [{"from": "free CO2's O bonded to C", "eV": {"r²SCAN": -5.24, "RPBE": -5.23, "PBEsol": -4.97}, "initial-state_part_in_r²SCAN_eV": -0.28, "final-state_part_in_r²SCAN_eV": -4.96}], "in_r²SCAN": {"bader_charge_without_and_with_the_hole_e": [-1.15, -0.75], "species'_gain_of_bader_electrons_with_the_hole": 0.72, "correction_for_the_hole's_images_already_included_eV": 0.0}}, {"line": "C 1s", "atom": "C2", "which_is": "C in CO2, bonded to 2 O, and to 2 W of the surface", "atoms_like_it_with_itself": 1, "bond_lengths_ang": {"O": [1.3, 1.39], "surface W": [2.1, 2.35]}, "height_over_the_clean_face's_outermost_heavy_atom_ang": 1.5, "binding_energy_eV": {"r²SCAN": 285.77, "RPBE": 285.75, "PBEsol": 285.94}, "shifts": [{"from": "free CO2's C bonded to 2 O", "eV": {"r²SCAN": -6.95, "RPBE": -6.73, "PBEsol": -6.52}, "initial-state_part_in_r²SCAN_eV": -1.18, "final-state_part_in_r²SCAN_eV": -5.77}], "in_r²SCAN": {"bader_charge_without_and_with_the_hole_e": [0.8, -0.05], "species'_gain_of_bader_electrons_with_the_hole": 0.99, "correction_for_the_hole's_images_already_included_eV": 0.0}}, {"line": "O 1s", "atom": "O3", "which_is": "O in CO2, bonded to C, and to W of the surface", "atoms_like_it_with_itself": 1, "bond_lengths_ang": {"C": [1.3], "surface W": [2.1]}, "height_over_the_clean_face's_outermost_heavy_atom_ang": 2.1, "binding_energy_eV": {"r²SCAN": 530.66, "RPBE": 530.73, "PBEsol": 530.88}, "shifts": [{"from": "free CO2's O bonded to C", "eV": {"r²SCAN": -5.87, "RPBE": -5.85, "PBEsol": -5.63}, "initial-state_part_in_r²SCAN_eV": -0.99, "final-state_part_in_r²SCAN_eV": -4.88}], "in_r²SCAN": {"bader_charge_without_and_with_the_hole_e": [-1.17, -0.76], "species'_gain_of_bader_electrons_with_the_hole": 0.77, "correction_for_the_hole's_images_already_included_eV": 0.0}}, {"line": "W 4f7/2", "atom": "W4", "which_is": "surface W bonded to 10 W, and to O and C of the species", "atoms_like_it_with_itself": 1, "bond_lengths_ang": {"W": "2.70 to 3.24", "species O": [2.1], "species C": [2.35]}, "height_over_the_clean_face's_outermost_heavy_atom_ang": 0.2, "binding_energy_eV": {"r²SCAN": 31.59, "RPBE": 31.57, "PBEsol": 31.58}, "shifts": [{"from": "the substrate's own line", "eV": {"r²SCAN": 0.2, "RPBE": 0.18, "PBEsol": 0.19}, "initial-state_part_in_r²SCAN_eV": 0.37, "final-state_part_in_r²SCAN_eV": -0.17}], "in_r²SCAN": {"bader_charge_without_and_with_the_hole_e": [0.44, -0.12], "correction_for_the_hole's_images_already_included_eV": 0.0}}, {"line": "W 4f7/2", "atom": "W5", "which_is": "surface W bonded to 10 W, and to C of the species", "atoms_like_it_with_itself": 1, "bond_lengths_ang": {"W": "2.68 to 3.36", "species C": [2.1]}, "height_over_the_clean_face's_outermost_heavy_atom_ang": 0.0, "binding_energy_eV": {"r²SCAN": 31.04, "RPBE": 31.05, "PBEsol": 31.06}, "shifts": [{"from": "the substrate's own line", "eV": {"r²SCAN": -0.35, "RPBE": -0.34, "PBEsol": -0.33}, "initial-state_part_in_r²SCAN_eV": -0.23, "final-state_part_in_r²SCAN_eV": -0.12}], "in_r²SCAN": {"bader_charge_without_and_with_the_hole_e": [0.26, -0.33], "correction_for_the_hole's_images_already_included_eV": 0.0}}, {"line": "W 4f7/2", "atom": "W6", "which_is": "surface W bonded to 10 W, and to O of the species", "atoms_like_it_with_itself": 2, "bond_lengths_ang": {"W": "2.70 to 3.20", "species O": [2.26]}, "height_over_the_clean_face's_outermost_heavy_atom_ang": 0.1, "binding_energy_eV": {"r²SCAN": 31.38, "RPBE": 31.38, "PBEsol": 31.4}, "shifts": [{"from": "the substrate's own line", "eV": {"r²SCAN": -0.01, "RPBE": -0.01, "PBEsol": 0.01}, "initial-state_part_in_r²SCAN_eV": 0.16, "final-state_part_in_r²SCAN_eV": -0.17}], "in_r²SCAN": {"bader_charge_without_and_with_the_hole_e": [0.23, -0.31], "correction_for_the_hole's_images_already_included_eV": 0.0}}], "agreement_of_the_functionals": {"shifts_whose_sign_they_agree_on": 5, "shifts_whose_sign_they_disagree_on": 0, "other_shifts_within_0.1_eV_of_zero_in_one_or_more": 1, "their_mean_span": "0.16 eV, or 5% of the shifts' mean size"}, "clean_face's_top_atoms'_binding_energies_in_r²SCAN_eV": ["W bonded to 10 W, 0.0 Å deep: 31.16", "W bonded to 14 W, 2.2 Å deep: 31.40"], "structure": {"about": "In Å, with z along the outward normal. The atoms with lines are numbered, and the rest of the species and the slab's nearest atoms follow.", "cell_ang": [[10.951, 0.0, 0.0], [-3.65, 10.325, 0.0], [0.0, 0.0, 19.0]], "atoms": ["O1 0.00 0.00 0.00", "C2 -1.38 -0.10 -0.14", "O3 -2.11 0.79 0.46", "W4 -2.76 1.26 -1.48", "W5 -1.90 -1.43 -1.68", "W6 0.93 -1.32 -1.58", "W 0.06 1.30 -1.66", "W -2.76 -2.67 -3.89", "W -4.58 -1.36 -1.69", "W -5.45 1.22 -1.67", "W -0.91 -3.94 -1.67", "W 3.62 -1.32 -1.67", "W -3.63 3.81 -1.67", "W 1.81 -0.05 -3.82", "W -0.92 -0.04 -3.82", "W 1.81 -3.90 -1.67", "W -0.01 -2.63 -3.82", "W -3.64 -0.06 -3.82", "W -1.82 2.53 -3.82", "W -3.65 -3.93 -1.69", "W 2.72 -2.62 -3.83", "W -0.90 3.83 -1.69", "W 2.78 1.26 -1.69", "W -4.54 2.51 -3.82"]}, "run_times": ["the ground state of a slab in VASP, in PBEsol and then RPBE and then r²SCAN (67 atoms): 2,621 s on 16 vCPUs (Intel Xeon).", "a core hole of a slab in VASP, in PBEsol and then RPBE and then r²SCAN, 6 runs (67 atoms): 3,794 to 8,414 s each on 16 vCPUs (AMD EPYC, Intel Xeon)."]}